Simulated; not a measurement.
{"formula": "La2PtP2", "space_group": "P6_3/mmc", "property": "electric field gradients and quadrupole couplings", "method": {"name": "r²SCAN", "program": "dft", "known_error": "In our tests on 74 crystals, 83 quadrupole couplings of various elements lay typically 10% from the measured ones, and within 25% four times in five, though small ones can be far off."}, "notes": ["The gradients are for atoms at rest. Vzz is the tensor's principal value of largest size. A coupling is the size of eQVzz/h, for the isotope's tabulated quadrupole moment Q (Stone, IAEA, INDC(NDS)-0833, 2021). A site's number counts its element's sites in the structure's order.", "Spin–orbit coupling is left out, which can move the gradients at and beside Pt. In our tests it moved some heavy elements' by next to nothing, and Bi's in Bi₂Se₃ by over half."], "caution": "Some of these results are doubtful; see the notes after them.", "values": {"sites": {"La": {"Vzz_1e21_V_per_m2": -2.6, "asymmetry": 0.0, "Vzz_axis": "along c", "isotope": "139La", "quadrupole_coupling_size_MHz": 13.0, "highest_NQR_line_MHz": 2.78}, "Pt": {"Vzz_1e21_V_per_m2": null}, "P1": {"Vzz_1e21_V_per_m2": 0.27, "asymmetry": 0.0}, "P2": {"Vzz_1e21_V_per_m2": -5.77, "asymmetry": 0.0}}}, "structure": {"cell": {"a": 4.24, "c": 15.309}, "sites": [["La", "4f", "1/3", "2/3", 0.6159], ["Pt", "2b", 0, 0, 0.25], ["P", "2a", 0, 0, 0], ["P", "2c", "1/3", "2/3", 0.25]], "relaxed_in": "r²SCAN", "starting_structure": "a calculated one, made by putting other elements into a structure from the Materials Project or the Crystallography Open Database and relaxing it with the learned potential PET-OMat"}, "ground_state": {"method": "r²SCAN", "program": "dft", "energy_above_hull_meV_per_atom": 7, "magnetic_order": "none"}, "notes_on_the_results": {"notes": ["In 10²¹ V/m², Vzz comes out as +43.5 (asymmetry 0.00) at Pt. That isn't given as a value, since it's what is left of large parts that cancel, on which our codes have disagreed.", "At P1 and P2, a coarser mesh of k-points may change the gradient by up to a quarter, or by 0.04 × 10²¹ V/m² where it is small."]}, "run_times": {"this_property": ["r²SCAN single point with electric field gradients, 2 runs (10 atoms): 7 s (1,125 k-points) and 13 s (2,166 k-points) on 16 vCPUs (AMD EPYC)."]}}